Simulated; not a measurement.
{"formula": "Li4Y3ScS8", "space_group": "R-3m", "property": "Bader charges", "method": {"name": "r²SCAN, with Bader's analysis of the density", "program": "our DFT code", "known_error": "In our tests on over 100 crystals, our DFT code's and VASP's mean charges of an element differed by 0.01 e in the median, and by about 0.3 e at most, in perchlorates, where our DFT code's match a calculation with all the electrons."}, "notes": ["A Bader charge is not an oxidation state: in a salt it's usually smaller, and in an alloy it also counts how the atoms share the space.", "Our own script averages the atoms' charges, and gives any maximum of the density on a bond between two like atoms of a non-metal or metalloid to those atoms.", "The remaining notes are on the crystal's structure and ground state.", "The gap in r²SCAN is typically 20 to 30% too narrow, by our tests."], "structure": {"cell": {"a": 7.714, "c": 18.456}, "sites": [["Li", "3a", 0, 0, 0], ["Li", "9e", 0.5, 0, 0], ["Y", "9d", 0.5, 0, 0.5], ["Sc", "3b", 0, 0, 0.5], ["S", "6c", 0, 0, 0.2506], ["S", "18h", 0.161, 0.839, 0.5818]], "relaxed_in": "r²SCAN", "starting_structure": "a calculated one from the Alexandria database"}, "values": {"mean_charges_e": {"Li": 0.91, "Y": 2.01, "Sc": 1.9, "S": -1.45}, "mean_basin_volumes_Å3": {"Li": 3.9, "Y": 14.0, "Sc": 10.3, "S": 31.2}}, "ground_state": {"method": "r²SCAN", "program": "our DFT code", "energy_above_hull_meV_per_atom": 9, "magnetic_order": "none"}, "run_times": {"this_property": ["Our DFT code, r²SCAN single point with Bader charges (16 atoms, 5×5×5 k-mesh): 19 s on 4 vCPUs (Intel Xeon)."]}}